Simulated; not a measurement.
{"formula": "TiV", "space_group": "Pm", "property": "relaxed structure and formation energy", "method": {"name": "r²SCAN", "program": "dft", "known_error": "On magnetic metals in our tests, it missed measured formation enthalpies by 0.08 eV per atom and volumes by 2% on average. Its competing phases and elements may have used any of our builds. Put on one zero, their energies agreed within 0.13 meV per atom in nine of ten, but about one magnetic run in fifty ended in another state."}, "notes": ["A learned potential took the relaxation's first steps, and DFT finished it. No distortion of lower symmetry was looked for, except any that an order of spins or orbitals brings, so the crystal may be unstable against one.", "The hull is built from a list of measured and predicted phases of these elements, in the same method. Most of those were relaxed by a learned potential and then loosely by DFT, which in a few left the potential's cell as it was.", "In our tests the cohesive energies of 22 transition metals missed by 0.4 eV per atom on average, and a compound carries its elements' errors in proportion.", "The states at the Fermi level are averaged over about 0.1 eV.", "A label such as Ti1 counts that element's sites, in the structure's order.", "The formation energy is relative to ω-Ti (lower in r²SCAN than its usual form) and bcc V.", "A non-collinear magnetic order, of which none was calculated, may be lower.", "r²SCAN can give a metal moments that are too large, or that the real one lacks, and can choose the wrong order.", "r²SCAN's large moments on V made several metals' volumes over 5% too large in our tests."], "values": {"formation_energy_eV_per_atom": 0.022, "energy_above_hull_meV_per_atom": 34, "cohesive_energy_eV_per_atom": 4.66, "band_gap_eV": 0.0, "states_at_fermi_level_per_eV_per_atom": 0.92, "unenhanced_sommerfeld_coefficient_mJ_per_K2_per_mol_of_atoms": 2.18, "density_g_per_cm3": 5.15, "volume_Å3_per_atom": 15.93, "magnetic_order": "antiferromagnetic", "kind_of_order_is_decided_in_this_method": true, "net_moment_μB_per_formula_unit": 0.0, "dimensions_of_bonding": 3, "is_polar": true, "nearest_neighbours_Å": {"Ti–V": 2.62, "V–V": 2.65}, "neighbours": {"Ti1": "7 V (4 at 2.65 to 2.70 and 3 at 3.08 to 3.26 Å) and 7 Ti at 2.82 to 3.37 Å", "Ti2": "9 V (4 at 2.62 to 2.71 and 5 at 3.14 to 3.21 Å) and 5 Ti (4 at 2.80 to 2.86 and 1 at 3.29 Å)", "Ti3": "6 V (4 at 2.67 to 2.86 and 2 at 3.28 Å) and 8 Ti at 2.78 to 3.29 Å", "Ti4": "9 V (5 at 2.68 to 2.76 and 4 at 3.10 to 3.19 Å) and 5 Ti (2 at 2.82, 1 at 2.91 and 2 at 3.12 Å)", "Ti5": "7 V at 2.66 to 3.17 Å and 7 Ti (5 at 2.78 to 2.91 and 2 at 3.37 Å)", "V1": "6 Ti (5 at 2.62 to 2.74 and 1 at 3.26 Å) and 8 V (3 at 2.70 to 2.72 and 5 at 3.09 to 3.21 Å)", "V2": "6 V (1 at 2.70, 4 at 2.78 and 1 at 3.17 Å) and 8 Ti at 2.70 to 3.14 Å", "V3": "7 V (6 at 2.65 to 2.78 and 1 at 3.27 Å) and 7 Ti (2 at 2.67 to 2.74 and 5 at 3.08 to 3.14 Å)", "V4": "4 V (1 at 2.69, 1 at 2.77 and 2 at 3.21 Å) and 10 Ti at 2.70 to 3.21 Å", "V5": "7 V at 2.65 to 3.27 Å and 7 Ti (4 at 2.66 to 2.70 and 3 at 3.16 to 3.28 Å)"}, "lowest_mixture_of_other_formulas": [{"formula": "TiV2", "space_group": "I4/mmm", "share_of_atoms": 0.75, "formation_energy_eV_per_atom": -0.016, "structure_is_from": "Alexandria"}, {"formula": "Ti", "share_of_atoms": 0.25}], "energy_above_that_mixture_meV_per_atom": 34}, "measured": ["Measured on V0.5Ti0.5 (alloy, bcc, Im-3m): Sommerfeld coefficient 10.8 mJ/(K²·mol of atoms) (normal state).", "Measured on Ti0.5V0.5 (alloy, bcc, Im-3m): Sommerfeld coefficient 10.5 mJ/(K²·mol of atoms)."], "structure": {"cell": {"a": 5.261, "b": 4.494, "c": 6.879, "beta": 101.66}, "sites": [["Ti", "1a", 0, 0, 0], ["Ti", "1a", 0.1856, 0, 0.42], ["Ti", "1a", 0.5732, 0, 0.1915], ["Ti", "1b", 0.6761, 0.5, 0.9022], ["Ti", "1b", 0.8663, 0.5, 0.3294], ["V", "1a", 0.3814, 0, 0.8015], ["V", "1a", 0.7805, 0, 0.6094], ["V", "1b", 0.0875, 0.5, 0.7145], ["V", "1b", 0.2769, 0.5, 0.1085], ["V", "1b", 0.4684, 0.5, 0.5137]], "relaxed_in": "r²SCAN", "before_relaxation": {"source": "a calculated one from the Open Quantum Materials Database", "space_group": "Pm", "cell": {"a": 4.894, "b": 4.618, "c": 6.653, "beta": 95.86}, "sites": [["Ti", "1a", 0, 0, 0], ["Ti", "1a", 0.1263, 0, 0.4314], ["Ti", "1a", 0.5424, 0, 0.2074], ["Ti", "1b", 0.6822, 0.5, 0.9104], ["Ti", "1b", 0.8271, 0.5, 0.3377], ["V", "1a", 0.4058, 0, 0.8071], ["V", "1a", 0.7268, 0, 0.6183], ["V", "1b", 0.0933, 0.5, 0.7208], ["V", "1b", 0.2581, 0.5, 0.1226], ["V", "1b", 0.4107, 0.5, 0.5226]]}}, "notes_on_the_results": {"notes": ["Another structure of this formula, one from the Materials Project in space group Cmmm, lies 32 meV per atom above the crystal."]}, "run_times": {"relaxation_and_ground_state": ["The learned potential PET-OMat, first guess at the structure, which DFT may not use (10 atoms): 10 s on 4 vCPUs (Intel Xeon).", "r²SCAN single point (10 atoms, 60 k-points, spin-polarised): 3.7 min on 4 vCPUs (Intel Xeon).", "r²SCAN single point, 2 runs (10 atoms, spin-polarised, light settings): 56 s (288 k-points) and 58 s (280 k-points) on 16 vCPUs (AMD EPYC).", "r²SCAN relaxation, 3 runs (spin-polarised): from 35 s (20 atoms, 120 k-points, 7 steps) to 72 s (10 atoms, 240 k-points, 11 steps) on 16 vCPUs (AMD EPYC), summing to 2.9 min.", "r²SCAN single point (10 atoms, 280 k-points, light settings): 25 s on 4 vCPUs (Intel Xeon).", "r²SCAN single point, 60 runs (spin-polarised): from 14 s (10 atoms, 280 k-points, light settings) to 95 s (20 atoms, 144 k-points, light settings) on 16 vCPUs, summing to 34 min.", "r²SCAN single point with band energies (20 atoms, 280 k-points, bands at 213 k-points, spin-polarised): 3.2 min on 16 vCPUs (AMD EPYC).", "Together these used 11 vCPU-hours."]}}